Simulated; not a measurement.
{"material": "amorphous Be₂La₂O₅ on Si₃Ge", "family": "amorphous insulators on silicon, germanium and other cubic channels", "design": {"channel": "Si3Ge", "host": "La", "guest": "Be", "share": 0.5, "nitrogen": 0}, "what": "one periodic stack of amorphous Be₂La₂O₅ and Si₃Ge(001), with two interfaces", "formula": "Be28La28Ge24O86Si64", "method": "A stack is periodic, with two abrupt interfaces on Si₃Ge(001), and has no native oxide, interlayer, hydrogen or fixed charge. The insulator has just enough extra anions to take the electrons of the faces' cut bonds. The channel is an unstrained, ordered cell of eight atoms, and not a random alloy. The insulator was melted and quenched between the faces by the learned potential PET-MAD, with every mass set to 25 u, under restraints that keep the channel whole, its back bonds free of anions, the anions apart and the film unpolarised. Then r²SCAN relaxed it for up to about eight steps at one k-point, with the channel's inner planes held, and lined up the two sides by the potentials at their atoms. The insulator's edges are medians over 6 cells of the glass alone, which PET-MAD quenched and r²SCAN relaxed. They are from PBE0 with 1/ε∞ of exact exchange, in one snapshot of PET-MAD's zero-point and 300 K vibrations. The channel's edges are HSE06's at r²SCAN's lattice, with the valence edge raised as spin–orbit coupling raises r²SCAN's. The code is our DFT code, but for the channel's lattice and spin–orbit shift and the glass's ε∞, which are VASP's.", "check_against_measurements": {"summary": "This method failed its check, against internal photoemission from one group on 12 channels and photoemission from seven groups on silicon. Between channels, a change in the insulator's conduction edge over the channel's valence edge was 0.68 eV off (root mean square), where 0.5 was allowed and predicting no change gives 0.70. A change of insulator was 0.69 eV off for electrons, against 0.64, and 0.87 for holes, against 0.92. Without silica, both were about twice as far off as predicting no change. Against internal photoemission, the conduction edges of insulators other than silica lay 0.5 eV too low on silicon, on average, and 0.5 eV too high on germanium. Barriers for holes were 0.7 eV too high on average, and Al₂O₃'s and HfO₂'s on silicon 0.9 to 2.3 eV too high. Nine of the alloy channels weren't compared, SiGe among them. The channel's gap, which the barrier for electrons subtracts, is unchecked, as are the density, the permittivity and the bonds.", "properties": {}}, "caveats": ["The potential feels no long-range field, and it sets where the ions near the interface end up, and so the interface's dipole. Melting eight pairs again in r²SCAN moved their mean barriers by up to 0.7 eV, and the standard errors leave that out.", "A stack has a gap if r²SCAN gives it over 0.3 eV at its one k-point. The others are averaged in, and the mean is unsound if they are the majority.", "By our own rule, a cell is partly crystallised if its cations' strongest Bragg peak is over half a perfect crystal's. Glassy ones have 0.15 to 0.4 of it, and some lie between.", "The hybrid's gaps of these glasses can miss those of real films by about 2 eV either way. Silica's is 9.9 eV against a measured 8.9 (Afanas'ev and Stesmans, 2000)."], "against_photoemission": "This very pair wasn't compared. In the check's AlLaO₃ on Si, the insulator's conduction edge over the channel's valence edge is within 0.1 eV of one group's measured value, and the barrier for holes is 0.36 eV above what follows from that group's gap of the insulator. In the check's LaLuO₃ on Si, the insulator's conduction edge over the channel's valence edge is 0.12 eV below one group's measured value, and the barrier for holes is 0.21 eV above what follows from that group's gap of the insulator. In the check's LaScO₃ on Si, the insulator's conduction edge over the channel's valence edge is 0.18 eV below one group's measured value, and the barrier for holes is within 0.1 eV of what follows from that group's gap of the insulator. This design may miss by another amount.", "this_stack": {"electron_barrier_ev": 2.446, "hole_barrier_ev": 2.542, "r2scan_gap_at_one_k_point_ev": 1.135}, "mean_of_all_stacks": {"electron_barrier_ev": 2.441, "hole_barrier_ev": 2.543, "percent_with_a_gap": 100.0}, "partly_crystallised": false, "strongest_bragg_peak_of_the_cations": 0.167, "mean_atom_of_the_channel_faces": {"bonds_to_insulator_anions": 2.0, "bonds_to_insulator_cations": 0.0, "bonds_along_the_face": 0.0, "share_with_under_four_bonds": 0.0}, "largest_force_left_ev_angstrom": 0.095, "quench_ps": 14.7, "structure_from_learned_potential": {"lattice_angstrom": [[10.99, 0.0, 0.0], [0.0, 10.99, 0.0], [0.0, 0.0, 30.657]], "sites_fractional": [["Si", 0.9733, 0.9853, 0.4482], ["Si", 0.2803, 0.2608, 0.4468], ["Si", 0.0263, 0.5164, 0.4481], ["Si", 0.2437, 0.715, 0.45], ["Si", 0.5213, 0.013, 0.4525], ["Si", 0.7303, 0.2211, 0.4516], ["Si", 0.4807, 0.4715, 0.4499], ["Si", 0.7783, 0.7604, 0.4485], ["Ge", 0.1288, 0.367, 0.4053], ["Si", 0.3877, 0.1215, 0.404], ["Ge", 0.1297, 0.8715, 0.4087], ["Si", 0.3802, 0.6157, 0.4037], ["Ge", 0.6255, 0.3658, 0.406], ["Si", 0.8707, 0.1237, 0.4036], ["Ge", 0.6256, 0.8682, 0.4071], ["Si", 0.8851, 0.6234, 0.4039], ["Si", 0.9979, 0.2481, 0.3596], ["Ge", 0.2525, 0.0004, 0.3604], ["Si", 0.0033, 0.7518, 0.3592], ["Ge", 0.2492, 0.4979, 0.3578], ["Si", 0.5014, 0.2488, 0.3579], ["Ge", 0.7473, 0.9969, 0.3584], ["Si", 0.4996, 0.7476, 0.3599], ["Ge", 0.7511, 0.4992, 0.3604], ["Si", 0.1236, 0.1264, 0.3137], ["Si", 0.3764, 0.3736, 0.3137], ["Si", 0.1236, 0.6264, 0.3137], ["Si", 0.3764, 0.8736, 0.3137], ["Si", 0.6236, 0.1264, 0.3137], ["Si", 0.8764, 0.3736, 0.3137], ["Si", 0.6236, 0.6264, 0.3137], ["Si", 0.8764, 0.8736, 0.3137], ["Si", 0.9986, 0.0014, 0.2699], ["Si", 0.2514, 0.2486, 0.2699], ["Si", 0.9986, 0.5014, 0.2699], ["Si", 0.2514, 0.7486, 0.2699], ["Si", 0.4986, 0.0014, 0.2699], ["Si", 0.7514, 0.2486, 0.2699], ["Si", 0.4986, 0.5014, 0.2699], ["Si", 0.7514, 0.7486, 0.2699], ["Ge", 0.1236, 0.3736, 0.225], ["Si", 0.3764, 0.1264, 0.225], ["Ge", 0.1236, 0.8736, 0.225], ["Si", 0.3764, 0.6264, 0.225], ["Ge", 0.6236, 0.3736, 0.225], ["Si", 0.8764, 0.1264, 0.225], ["Ge", 0.6236, 0.8736, 0.225], ["Si", 0.8764, 0.6264, 0.225], ["Si", 0.9986, 0.2486, 0.1792], ["Ge", 0.2514, 0.0014, 0.1792], ["Si", 0.9986, 0.7486, 0.1792], ["Ge", 0.2514, 0.5014, 0.1792], ["Si", 0.4986, 0.2486, 0.1792], ["Ge", 0.7514, 0.0014, 0.1792], ["Si", 0.4986, 0.7486, 0.1792], ["Ge", 0.7514, 0.5014, 0.1792], ["Si", 0.1236, 0.1264, 0.1344], ["Si", 0.3764, 0.3736, 0.1344], ["Si", 0.1236, 0.6264, 0.1344], ["Si", 0.3764, 0.8736, 0.1344], ["Si", 0.6236, 0.1264, 0.1344], ["Si", 0.8764, 0.3736, 0.1344], ["Si", 0.6236, 0.6264, 0.1344], ["Si", 0.8764, 0.8736, 0.1344], ["Si", 0.9999, 0.0008, 0.0895], ["Si", 0.2536, 0.2489, 0.089], ["Si", 0.0041, 0.4987, 0.0909], ["Si", 0.2479, 0.7521, 0.0897], ["Si", 0.4983, 0.0042, 0.0917], ["Si", 0.7477, 0.2524, 0.0932], ["Si", 0.498, 0.5007, 0.0905], ["Si", 0.7519, 0.7497, 0.0907], ["Ge", 0.1306, 0.3759, 0.0438], ["Si", 0.3852, 0.1315, 0.0445], ["Ge", 0.1214, 0.876, 0.0414], ["Si", 0.3767, 0.6276, 0.047], ["Ge", 0.6218, 0.3708, 0.0466], ["Si", 0.8781, 0.1389, 0.0504], ["Ge", 0.6254, 0.8798, 0.0483], ["Si", 0.8837, 0.6286, 0.0481], ["Si", 0.9855, 0.267, 0.0033], ["Ge", 0.2823, 0.9865, 0.9987], ["Si", 0.0122, 0.7277, 0.9981], ["Ge", 0.2391, 0.5244, 0.9964], ["Si", 0.5244, 0.2334, 0.9981], ["Ge", 0.7381, 0.0307, 0.0057], ["Si", 0.4873, 0.7677, 0.0062], ["Ge", 0.7752, 0.4815, 0.0056], ["Be", 0.6248, 0.2597, 0.7101], ["O", 0.6723, 0.1078, 0.5808], ["O", 0.8634, 0.543, 0.715], ["O", 0.8541, 0.6912, 0.8752], ["O", 0.3004, 0.7443, 0.4977], ["La", 0.1692, 0.8327, 0.9102], ["O", 0.148, 0.3179, 0.6391], ["O", 0.1888, 0.357, 0.5497], ["O", 0.3231, 0.9243, 0.8642], ["O", 0.8793, 0.7533, 0.6689], ["La", 0.9809, 0.5302, 0.7812], ["Be", 0.3775, 0.2563, 0.7486], ["Be", 0.1553, 0.4032, 0.5976], ["O", 0.0404, 0.7029, 0.7339], ["O", 0.9765, 0.9133, 0.6133], ["O", 0.712, 0.1545, 0.6949], ["O", 0.5197, 0.3594, 0.6091], ["O", 0.7327, 0.5302, 0.9524], ["Be", 0.3664, 0.5556, 0.7699], ["O", 0.9786, 0.4739, 0.4956], ["La", 0.7261, 0.8067, 0.9202], ["O", 0.499, 0.8049, 0.8231], ["O", 0.3845, 0.6727, 0.7383], ["O", 0.1088, 0.3966, 0.7336], ["O", 0.4303, 0.1926, 0.7938], ["O", 0.7435, 0.7127, 0.4973], ["O", 0.9168, 0.3149, 0.8845], ["Be", 0.8347, 0.3371, 0.8409], ["O", 0.874, 0.8746, 0.4609], ["O", 0.3822, 0.3622, 0.4645], ["Be", 0.2227, 0.4425, 0.7544], ["La", 0.8662, 0.8843, 0.5456], ["O", 0.6884, 0.3656, 0.7366], ["La", 0.8128, 0.5275, 0.5454], ["La", 0.5837, 0.3964, 0.8079], ["O", 0.6225, 0.6298, 0.8675], ["La", 0.9389, 0.8465, 0.8234], ["O", 0.2966, 0.5017, 0.9436], ["O", 0.3815, 0.8546, 0.663], ["La", 0.5586, 0.2894, 0.5414], ["O", 0.7983, 0.9873, 0.955], ["Be", 0.3992, 0.0049, 0.9083], ["O", 0.0596, 0.9845, 0.8765], ["O", 0.7867, 0.4768, 0.8361], ["O", 0.4787, 0.3034, 0.955], ["La", 0.2119, 0.7566, 0.6834], ["Be", 0.1129, 0.2582, 0.7258], ["La", 0.265, 0.4926, 0.862], ["Be", 0.2501, 0.2299, 0.5414], ["O", 0.4252, 0.582, 0.6599], ["O", 0.2207, 0.1935, 0.4883], ["O", 0.0359, 0.1812, 0.9657], ["Be", 0.055, 0.9659, 0.7433], ["O", 0.6226, 0.1201, 0.468], ["Be", 0.2362, 0.0374, 0.7394], ["O", 0.9515, 0.7725, 0.9534], ["O", 0.2587, 0.5173, 0.6057], ["Be", 0.4409, 0.8319, 0.8723], ["O", 0.7438, 0.3433, 0.5839], ["O", 0.6137, 0.6133, 0.7146], ["La", 0.4966, 0.0229, 0.6797], ["O", 0.0047, 0.4539, 0.5881], ["Be", 0.7556, 0.6241, 0.8421], ["O", 0.5358, 0.5199, 0.4955], ["La", 0.362, 0.3583, 0.6576], ["La", 0.9221, 0.5186, 0.9113], ["O", 0.0036, 0.0409, 0.4959], ["Be", 0.0331, 0.3426, 0.8502], ["La", 0.5216, 0.7275, 0.5288], ["O", 0.3896, 0.6909, 0.8815], ["O", 0.6629, 0.8818, 0.6858], ["O", 0.1248, 0.7507, 0.8444], ["O", 0.4848, 0.2319, 0.7113], ["Be", 0.4487, 0.2664, 0.9063], ["O", 0.7796, 0.2807, 0.4963], ["La", 0.6749, 0.6958, 0.6392], ["Be", 0.4987, 0.6656, 0.8438], ["O", 0.1652, 0.2899, 0.8571], ["O", 0.9508, 0.3136, 0.8053], ["O", 0.727, 0.2369, 0.8309], ["La", 0.2442, 0.1182, 0.8359], ["La", 0.6082, 0.0592, 0.8492], ["O", 0.1488, 0.1305, 0.5626], ["Be", 0.1042, 0.8482, 0.5935], ["O", 0.7824, 0.7049, 0.7965], ["O", 0.236, 0.1873, 0.7372], ["La", 0.2828, 0.7985, 0.7978], ["O", 0.3908, 0.7246, 0.5887], ["Be", 0.771, 0.2031, 0.5935], ["O", 0.6635, 0.8578, 0.5742], ["Be", 0.6035, 0.9837, 0.5809], ["La", 0.835, 0.1837, 0.7611], ["La", 0.626, 0.7932, 0.7604], ["O", 0.9046, 0.1822, 0.6082], ["O", 0.0538, 0.4913, 0.855], ["O", 0.0788, 0.8201, 0.5419], ["O", 0.4275, 0.1375, 0.8895], ["La", 0.0012, 0.258, 0.5336], ["O", 0.7899, 0.9563, 0.8635], ["La", 0.5203, 0.5311, 0.929], ["Be", 0.9256, 0.6708, 0.7061], ["O", 0.5218, 0.9173, 0.9031], ["Be", 0.9531, 0.7527, 0.6244], ["O", 0.717, 0.4726, 0.6552], ["O", 0.6323, 0.5674, 0.5803], ["O", 0.2223, 0.5523, 0.7862], ["O", 0.9147, 0.9715, 0.7488], ["Be", 0.718, 0.498, 0.7073], ["O", 0.3713, 0.988, 0.7494], ["O", 0.0957, 0.7193, 0.6208], ["O", 0.8708, 0.6986, 0.5852], ["O", 0.6252, 0.1339, 0.9833], ["O", 0.2804, 0.0103, 0.9416], ["O", 0.1155, 0.6293, 0.9796], ["Be", 0.3946, 0.1011, 0.5944], ["O", 0.1452, 0.9791, 0.7826], ["O", 0.451, 0.5628, 0.8107], ["O", 0.4618, 0.9455, 0.4937], ["La", 0.9228, 0.1087, 0.9074], ["O", 0.373, 0.8499, 0.9906], ["O", 0.5657, 0.7132, 0.9667], ["O", 0.1334, 0.6167, 0.4625], ["Be", 0.4745, 0.6184, 0.7039], ["Be", 0.3685, 0.8634, 0.6113], ["O", 0.46, 0.3775, 0.8755], ["O", 0.9946, 0.2006, 0.7056], ["O", 0.6004, 0.0203, 0.7749], ["Be", 0.6445, 0.4323, 0.6133], ["La", 0.9278, 0.3721, 0.6546], ["O", 0.4677, 0.978, 0.5958], ["La", 0.1429, 0.6141, 0.5512], ["O", 0.3587, 0.4083, 0.7473], ["O", 0.1435, 0.9637, 0.7032], ["Be", 0.4698, 0.0712, 0.7709], ["La", 0.1325, 0.1012, 0.6372], ["O", 0.8951, 0.377, 0.9846], ["O", 0.2318, 0.9157, 0.5982], ["La", 0.8422, 0.9827, 0.6732], ["Be", 0.3661, 0.6061, 0.6155], ["O", 0.3824, 0.1761, 0.5525], ["La", 0.2285, 0.9707, 0.5206], ["O", 0.3466, 0.1421, 0.6387]]}, "structure_after_r2scan": {"lattice_angstrom": [[10.99, 0.0, 0.0], [0.0, 10.99, 0.0], [0.0, 0.0, 30.657]], "sites_fractional": [["Si", 0.9665, 0.9872, 0.448], ["Si", 0.2749, 0.2619, 0.4448], ["Si", 0.0215, 0.518, 0.4464], ["Si", 0.2365, 0.7183, 0.4479], ["Si", 0.5161, 0.0155, 0.4508], ["Si", 0.7234, 0.2235, 0.4513], ["Si", 0.4716, 0.4752, 0.4463], ["Si", 0.7737, 0.762, 0.4471], ["Ge", 0.1231, 0.3675, 0.4043], ["Si", 0.3844, 0.1236, 0.4027], ["Ge", 0.1242, 0.8753, 0.4087], ["Si", 0.3747, 0.6212, 0.4018], ["Ge", 0.6212, 0.3683, 0.4054], ["Si", 0.8669, 0.1268, 0.4037], ["Ge", 0.6219, 0.8697, 0.4062], ["Si", 0.8812, 0.6252, 0.4029], ["Si", 0.9957, 0.2469, 0.3588], ["Ge", 0.2509, 1.0, 0.3597], ["Si", 0.0022, 0.752, 0.3587], ["Ge", 0.2471, 0.4972, 0.3572], ["Si", 0.5005, 0.2489, 0.3571], ["Ge", 0.747, 0.9974, 0.3581], ["Si", 0.4989, 0.7483, 0.3587], ["Ge", 0.7498, 0.4989, 0.3596], ["Si", 0.1236, 0.1264, 0.3137], ["Si", 0.3764, 0.3736, 0.3137], ["Si", 0.1236, 0.6264, 0.3137], ["Si", 0.3764, 0.8736, 0.3137], ["Si", 0.6236, 0.1264, 0.3137], ["Si", 0.8764, 0.3736, 0.3137], ["Si", 0.6236, 0.6264, 0.3137], ["Si", 0.8764, 0.8736, 0.3137], ["Si", 0.9986, 0.0014, 0.2699], ["Si", 0.2514, 0.2486, 0.2699], ["Si", 0.9986, 0.5014, 0.2699], ["Si", 0.2514, 0.7486, 0.2699], ["Si", 0.4986, 0.0014, 0.2699], ["Si", 0.7514, 0.2486, 0.2699], ["Si", 0.4986, 0.5014, 0.2699], ["Si", 0.7514, 0.7486, 0.2699], ["Ge", 0.1236, 0.3736, 0.225], ["Si", 0.3764, 0.1264, 0.225], ["Ge", 0.1236, 0.8736, 0.225], ["Si", 0.3764, 0.6264, 0.225], ["Ge", 0.6236, 0.3736, 0.225], ["Si", 0.8764, 0.1264, 0.225], ["Ge", 0.6236, 0.8736, 0.225], ["Si", 0.8764, 0.6264, 0.225], ["Si", 0.9986, 0.2486, 0.1792], ["Ge", 0.2514, 0.0014, 0.1792], ["Si", 0.9986, 0.7486, 0.1792], ["Ge", 0.2514, 0.5014, 0.1792], ["Si", 0.4986, 0.2486, 0.1792], ["Ge", 0.7514, 0.0014, 0.1792], ["Si", 0.4986, 0.7486, 0.1792], ["Ge", 0.7514, 0.5014, 0.1792], ["Si", 0.1236, 0.1264, 0.1344], ["Si", 0.3764, 0.3736, 0.1344], ["Si", 0.1236, 0.6264, 0.1344], ["Si", 0.3764, 0.8736, 0.1344], ["Si", 0.6236, 0.1264, 0.1344], ["Si", 0.8764, 0.3736, 0.1344], ["Si", 0.6236, 0.6264, 0.1344], ["Si", 0.8764, 0.8736, 0.1344], ["Si", 0.9993, 0.001, 0.0894], ["Si", 0.2522, 0.25, 0.0887], ["Si", 0.003, 0.4992, 0.0904], ["Si", 0.247, 0.7526, 0.0891], ["Si", 0.4981, 0.0039, 0.0911], ["Si", 0.7467, 0.2527, 0.0931], ["Si", 0.4974, 0.5005, 0.0907], ["Si", 0.7523, 0.7495, 0.0905], ["Ge", 0.1288, 0.3763, 0.0428], ["Si", 0.3818, 0.1305, 0.0437], ["Ge", 0.1181, 0.8756, 0.0402], ["Si", 0.377, 0.6268, 0.0468], ["Ge", 0.618, 0.3694, 0.0464], ["Si", 0.8768, 0.1386, 0.0503], ["Ge", 0.6261, 0.8788, 0.0478], ["Si", 0.8798, 0.6262, 0.0466], ["Si", 0.9819, 0.2675, 0.0027], ["Ge", 0.2805, 0.9832, 0.9981], ["Si", 0.0099, 0.7257, 0.9972], ["Ge", 0.238, 0.5255, 0.9961], ["Si", 0.5211, 0.2324, 0.9975], ["Ge", 0.7361, 0.0322, 0.006], ["Si", 0.4876, 0.7669, 0.0058], ["Ge", 0.7693, 0.4781, 0.0048], ["Be", 0.61, 0.2592, 0.7099], ["O", 0.7005, 0.0722, 0.5897], ["O", 0.852, 0.5472, 0.7153], ["O", 0.8334, 0.6966, 0.8752], ["O", 0.2911, 0.7471, 0.4959], ["La", 0.1619, 0.8296, 0.9081], ["O", 0.1419, 0.3221, 0.6371], ["O", 0.1851, 0.3625, 0.5478], ["O", 0.3134, 0.9248, 0.8613], ["O", 0.8648, 0.7539, 0.6675], ["La", 0.9697, 0.5365, 0.781], ["Be", 0.3612, 0.2563, 0.7478], ["Be", 0.15, 0.4075, 0.5958], ["O", 0.0267, 0.7126, 0.7334], ["O", 0.964, 0.9137, 0.6111], ["O", 0.697, 0.1549, 0.694], ["O", 0.5168, 0.351, 0.6119], ["O", 0.7198, 0.5202, 0.9517], ["Be", 0.3443, 0.5495, 0.7663], ["O", 0.9737, 0.4777, 0.4942], ["La", 0.7134, 0.8201, 0.9185], ["O", 0.4839, 0.799, 0.819], ["O", 0.362, 0.664, 0.7337], ["O", 0.0881, 0.3988, 0.7271], ["O", 0.4104, 0.1897, 0.7928], ["O", 0.7362, 0.7117, 0.4952], ["O", 0.9051, 0.3167, 0.8829], ["Be", 0.8273, 0.3394, 0.8387], ["O", 0.8664, 0.8775, 0.4602], ["O", 0.374, 0.3666, 0.4616], ["Be", 0.2012, 0.4401, 0.7497], ["La", 0.8491, 0.8875, 0.5456], ["O", 0.6754, 0.3666, 0.7353], ["La", 0.8069, 0.528, 0.5447], ["La", 0.5826, 0.4164, 0.8084], ["O", 0.6061, 0.6147, 0.8595], ["La", 0.9303, 0.8566, 0.8218], ["O", 0.2924, 0.5003, 0.9429], ["O", 0.3653, 0.856, 0.6603], ["La", 0.5416, 0.3248, 0.5402], ["O", 0.7977, 0.9871, 0.9556], ["Be", 0.389, 0.0043, 0.9057], ["O", 0.0501, 0.9865, 0.8752], ["O", 0.7852, 0.4822, 0.8338], ["O", 0.4742, 0.3019, 0.9542], ["La", 0.1947, 0.759, 0.6806], ["Be", 0.0964, 0.2581, 0.7232], ["La", 0.2545, 0.4894, 0.8598], ["Be", 0.2465, 0.2343, 0.5395], ["O", 0.4345, 0.585, 0.6553], ["O", 0.2168, 0.195, 0.4866], ["O", 0.0319, 0.1839, 0.9644], ["Be", 0.0358, 0.9623, 0.7405], ["O", 0.6186, 0.1201, 0.4667], ["Be", 0.217, 0.0378, 0.7376], ["O", 0.95, 0.7662, 0.9515], ["O", 0.2534, 0.5218, 0.6053], ["Be", 0.4308, 0.8326, 0.8683], ["O", 0.7344, 0.3314, 0.5839], ["O", 0.6017, 0.6107, 0.7161], ["La", 0.4811, 0.0242, 0.6781], ["O", 1.0, 0.4589, 0.5864], ["Be", 0.7459, 0.6284, 0.8399], ["O", 0.5222, 0.5231, 0.4929], ["La", 0.3522, 0.3595, 0.6573], ["La", 0.9081, 0.524, 0.91], ["O", 0.9948, 0.0448, 0.4956], ["Be", 0.0228, 0.3453, 0.8495], ["La", 0.5107, 0.7312, 0.5251], ["O", 0.3791, 0.6923, 0.8796], ["O", 0.6454, 0.8798, 0.6824], ["O", 0.1119, 0.7497, 0.842], ["O", 0.47, 0.2308, 0.7115], ["Be", 0.4383, 0.2669, 0.9057], ["O", 0.7712, 0.2861, 0.4957], ["La", 0.6565, 0.6879, 0.6367], ["Be", 0.4801, 0.6623, 0.8401], ["O", 0.1543, 0.2906, 0.8553], ["O", 0.9422, 0.3162, 0.8037], ["O", 0.715, 0.2458, 0.8281], ["La", 0.2288, 0.1163, 0.8341], ["La", 0.5932, 0.0719, 0.8461], ["O", 0.1484, 0.1355, 0.5607], ["Be", 0.0898, 0.8489, 0.5908], ["O", 0.7774, 0.7085, 0.7953], ["O", 0.2179, 0.1877, 0.7355], ["La", 0.2695, 0.7946, 0.7944], ["O", 0.382, 0.7281, 0.5858], ["Be", 0.7729, 0.1943, 0.5944], ["O", 0.6441, 0.8447, 0.5715], ["Be", 0.5992, 0.9743, 0.583], ["La", 0.8225, 0.1869, 0.7586], ["La", 0.6226, 0.7963, 0.7585], ["O", 0.9116, 0.1901, 0.6063], ["O", 0.0446, 0.4929, 0.8559], ["O", 0.0654, 0.8208, 0.5394], ["O", 0.4144, 0.1384, 0.8889], ["La", 0.9958, 0.2615, 0.5335], ["O", 0.778, 0.9685, 0.8616], ["La", 0.5112, 0.5317, 0.927], ["Be", 0.9114, 0.6762, 0.7059], ["O", 0.513, 0.9186, 0.899], ["Be", 0.9379, 0.7536, 0.623], ["O", 0.7141, 0.4734, 0.6543], ["O", 0.6206, 0.5513, 0.5764], ["O", 0.2005, 0.5459, 0.783], ["O", 0.8955, 0.9728, 0.7469], ["Be", 0.7092, 0.4981, 0.7068], ["O", 0.3515, 0.9872, 0.7475], ["O", 0.0807, 0.7202, 0.6182], ["O", 0.855, 0.6996, 0.5842], ["O", 0.6234, 0.1339, 0.9828], ["O", 0.2742, 0.0019, 0.9406], ["O", 0.117, 0.6313, 0.9791], ["Be", 0.3907, 0.1102, 0.592], ["O", 0.1254, 0.9758, 0.7804], ["O", 0.4234, 0.5609, 0.8082], ["O", 0.4524, 0.946, 0.4909], ["La", 0.9156, 0.1136, 0.907], ["O", 0.3744, 0.8503, 0.9907], ["O", 0.5616, 0.7148, 0.9646], ["O", 0.1305, 0.616, 0.4599], ["Be", 0.464, 0.6169, 0.7023], ["Be", 0.3563, 0.8661, 0.6087], ["O", 0.4532, 0.3768, 0.8742], ["O", 0.9796, 0.2001, 0.7028], ["O", 0.5812, 0.0203, 0.7731], ["Be", 0.6447, 0.4178, 0.6147], ["La", 0.9299, 0.3796, 0.655], ["O", 0.46, 0.9844, 0.5939], ["La", 0.1375, 0.6176, 0.5493], ["O", 0.3376, 0.4069, 0.7433], ["O", 0.1263, 0.9659, 0.7009], ["Be", 0.45, 0.0703, 0.769], ["La", 0.1207, 0.1032, 0.6349], ["O", 0.89, 0.3759, 0.9839], ["O", 0.2188, 0.9157, 0.5954], ["La", 0.823, 0.9853, 0.669], ["Be", 0.3625, 0.6101, 0.6136], ["O", 0.3825, 0.1903, 0.5508], ["La", 0.2177, 0.9716, 0.519], ["O", 0.336, 0.146, 0.6363]]}, "definitions": "The barrier for holes is the channel's valence edge less the insulator's, and that for electrons is the insulator's conduction edge less the channel's. By our own rule, the glass's valence edge passes over one filled level for every 20 anions, which in oxides usually puts it 0.2 to 0.7 eV under the highest, and with nitrogen can put it further. Its conduction edge passes over up to as many empty levels that are spread over fewer than ten atoms.", "run_times": ["r²SCAN and HSE06 on the channel's crystal in our DFT code (8 atoms): 120 s on 16 vCPUs (Intel Xeon).", "melt, quench and vibrations of the glass with PET-MAD, 6 runs (108 atoms): 2,300 to 4,019 s each on 4 vCPUs (AMD EPYC).", "r²SCAN relaxation of the glass in our DFT code, 6 runs (108 atoms): 173 to 615 s each on 16 vCPUs (AMD EPYC, Intel Xeon).", "levels of the glass in our DFT code, once with HSE06 and twice with dielectric-dependent PBE0, 6 runs (108 atoms): 226 to 389 s each on 16 vCPUs (AMD EPYC, Intel Xeon).", "melt and quench of the insulator on the channel with PET-MAD, 10 runs (230 atoms): 471 to 2,095 s each on 16 vCPUs (AMD EPYC, Intel Xeon).", "r²SCAN relaxation of the stack in our DFT code, 10 runs (230 atoms): 203 to 580 s each on 16 vCPUs (Intel Xeon)."]}